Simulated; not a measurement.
{"material": "TiSe on 6H-SiC(0001)", "family": "contacts to silicon carbide", "design": {"semiconductor": "6H-SiC", "face": "(0001)", "contact": "TiSe"}, "name": "TiSe on 6H-SiC(0001)", "semiconductor": "6H-SiC", "semiconductor_face": "(0001)", "contact": "TiSe", "contact_structure": "relaxed from COD 1538229", "contact_space_group": "Pnma", "spin": "none, so any magnetic order is left out", "terminating_element": null, "segregated_element": null, "method": "Periodic cells of alternating semiconductor and contact, each with two interfaces and its own orientation of the contact, which takes the strain. The learned potential PET-MAD chose each cell's endings and arrangement. Our DFT code then relaxed all but the semiconductor's middle in r²SCAN (PAW, 480 eV). A barrier joins r²SCAN's Fermi level to the bulk's HSE06 band edges through the electrostatic potential in that middle, with spin–orbit coupling in the valence edge. It is the named face's, and the interface energy is the mean of that face's and the opposite one's. The interface energy is against the bulk semiconductor and the strained contact, whose strain energy is the learned potential's, at the chemical potentials given, which are in the middle of any range that is left free, and against the pure element for any added atoms. That with no reservoir has each cell at the potentials that favour it least, of those that the two crystals allow. A relaxation has settled once its forces are under 0.12 eV/Å and the next step promises under 0.03 eV, or once they are under 0.35 eV/Å and two steps have gained under 0.03 eV.", "check_against_measurements": {"summary": "This method failed its comparison with measurements on such contacts. Against 8 published barriers of cleanly laid or reacted contacts on bare 6H-SiC, it was 0.39 eV off (root mean square), and 0.18 eV too high on average. Seven more, on oxygen-covered 3C-SiC, were 0.71 eV too low. Over all 15, the difference between two contacts was 0.51 eV off, which is worse than the 0.41 eV of predicting none, and had the right sign in only 12 of 23 pairs that differ by 0.2 eV or more. Most compounds, and interface energies, are unchecked. The calculated gaps are 0.11 to 0.14 eV under the measured ones in Hara's thesis (Kyoto University). So these values are this method's, and aren't known to be a real contact's.", "properties": {}}, "notes": ["with one cell, the barrier is that of the arrangement found, and another search could give a different one", "on this polar face the barrier is rough, as the potential's slope in the semiconductor's middle is followed in a straight line to the face", "every interface is clean and at 0 K; the search lets the outer 3 to 4 Å of each crystal mix, which for a reactive metal can take up most or all of the contact, as that may be only 11 Å thick", "the search is short and can miss the lowest arrangement, and the barriers have no image lowering or band bending", "the k-mesh is shifted to leave out the zone's centre, so states at a band's very edge aren't sampled; a negative barrier means that the Fermi level lies in the band, and its size is rough", "VASP supplied the band edges' small steps from the k-mesh to the true extrema, and the spin–orbit shift", "the search could add or remove outer atoms, so the element that meets the contact needn't be the one that usually ends this face"], "electron_barrier_eV": 0.22, "hole_barrier_eV": 2.69, "hse06_band_gap_eV": 2.91, "interface_energy_J_per_m2": 1.84, "interface_energy_with_no_reservoir_J_per_m2": 2.15, "values_are": "means over the cells", "cells_without_a_result": 0, "barrier_standard_error_eV": 0.27, "barrier_standard_error_is": "from the 0.27 eV by which such a contact's cells usually scatter", "chemical_potentials_against_the_elements_eV": {"Si": -0.36, "C": -0.36, "Ti": -1.27, "Se": -1.27}, "cells": [{"contact_face": "(100)", "contact_strains_percent": [2.1, -1.4], "area_angstrom2": 65.6, "formula": "C72Se24Si72Ti22", "electron_barrier_eV": 0.22, "hole_barrier_eV": 2.69, "interface_energy_J_per_m2": 1.84, "rough_electron_barrier_at_the_opposite_face_eV": 1.28, "k_mesh": [4, 4, 1], "largest_force_eV_per_angstrom": 0.087, "relaxation_settled": true, "thickest_mixed_layer_angstrom": 0.0, "contact_atoms": 46, "contact_atoms_over_3.6_angstrom_from_the_semiconductors": 28, "structure_from_the_learned_potential": {"lattice_angstrom": [[6.153, 0.0, 0.0], [0.0, 10.658, 0.0], [0.07, -1.359, 35.753]], "species": ["Ti", "Ti", "Ti", "Se", "Se", "Se", "Se", "Se", "Se", "Ti", "Ti", "Ti", "Ti", "C", "C", "C", "C", "C", "C", "C", "C", "Si", "Si", "Si", "Si", "Si", "Si", "Si", "Si", "C", "C", "C", "C", "C", "C", "C", "C", "Si", "Si", "Si", "Si", "Si", "Si", "Si", "Si", "C", "C", "C", "C", "C", "C", "C", "C", "Si", "Si", "Si", "Si", "Si", "Si", "Si", "Si", "C", "C", "C", "C", "C", "C", "C", "C", "Si", "Si", "Si", "Si", "Si", "Si", "Si", "Si", "C", "C", "C", "C", "C", "C", "C", "C", "Si", "Si", "Si", "Si", "Si", "Si", "Si", "Si", "C", "C", "C", "C", "C", "C", "C", "C", "Si", "Si", "Si", "Si", "Si", "Si", "Si", "Si", "C", "C", "C", "C", "C", "C", "C", "C", "Si", "Si", "Si", "Si", "Si", "Si", "Si", "Si", "C", "C", "C", "C", "C", "C", "C", "C", "Si", "Si", "Si", "Si", "Si", "Si", "Si", "Si", "C", "C", "C", "C", "C", "C", "C", "C", "Si", "Si", "Si", "Si", "Si", "Si", "Si", "Si", "Se", "Se", "Se", "Se", "Se", "Se", "Ti", "Ti", "Ti", "Ti", "Ti", "Ti", "Se", "Se", "Se", "Se", "Se", "Se", "Ti", "Ti", "Ti", "Ti", "Ti", "Ti", "Se", "Se", "Se", "Se", "Se", "Se", "Ti", "Ti", "Ti"], "cartesian_positions_angstrom": [[4.708, 0.658, -15.1], [4.742, 7.416, -15.121], [4.75, 4.053, -15.064], [2.422, 4.039, -13.846], [5.431, 9.363, -13.67], [2.386, 0.578, -13.656], [2.506, 7.572, -13.593], [5.541, 5.816, -13.343], [5.478, 2.292, -13.321], [1.419, 2.671, -11.825], [2.872, 5.517, -11.817], [4.409, 7.935, -11.801], [6.027, 0.185, -11.754], [3.042, 3.575, -10.46], [6.108, 8.904, -10.445], [1.495, 0.912, -10.43], [4.543, 6.24, -10.399], [0.074, 3.528, -10.382], [4.67, 0.853, -10.362], [1.575, 6.19, -10.363], [3.133, 8.846, -10.374], [4.655, 4.408, -9.87], [3.123, 1.758, -9.852], [0.03, 7.092, -9.844], [1.578, 9.726, -9.858], [1.532, 4.44, -9.685], [4.602, 9.761, -9.684], [6.142, 1.806, -9.659], [3.045, 7.12, -9.649], [4.615, 4.436, -7.927], [6.145, 7.109, -7.915], [3.072, 1.778, -7.921], [1.533, 9.771, -7.921], [1.543, 4.44, -7.824], [4.614, 9.768, -7.822], [0.0, 1.776, -7.812], [3.068, 7.105, -7.801], [6.142, 5.333, -7.253], [3.064, 0.005, -7.251], [4.601, 2.672, -7.246], [1.52, 8.002, -7.24], [3.09, 5.317, -7.224], [1.55, 2.66, -7.223], [0.008, 10.65, -7.224], [4.621, 7.988, -7.22], [0.003, -0.003, -5.34], [3.07, 0.003, -5.354], [1.543, 2.662, -5.34], [-0.006, 5.332, -5.356], [4.608, 2.668, -5.352], [3.082, 5.325, -5.34], [1.529, 7.997, -5.349], [4.618, 7.991, -5.338], [4.613, 9.77, -4.721], [1.537, 9.77, -4.715], [6.152, 1.777, -4.722], [4.616, 4.441, -4.716], [3.076, 1.776, -4.716], [1.537, 4.442, -4.722], [6.152, 7.105, -4.715], [3.074, 7.105, -4.721], [4.615, 9.77, -2.831], [1.538, 9.77, -2.831], [6.153, 1.776, -2.831], [4.615, 4.441, -2.831], [3.077, 1.776, -2.831], [1.538, 4.441, -2.831], [6.153, 7.105, -2.831], [3.077, 7.105, -2.831], [3.077, 8.882, -2.204], [6.153, 8.882, -2.204], [4.615, 0.888, -2.204], [3.077, 3.553, -2.204], [1.538, 0.888, -2.204], [6.153, 3.553, -2.204], [4.615, 6.217, -2.204], [1.538, 6.217, -2.204], [3.077, 8.882, -0.317], [6.153, 8.882, -0.317], [4.615, 0.888, -0.317], [3.077, 3.553, -0.317], [1.538, 0.888, -0.317], [6.153, 3.553, -0.317], [4.615, 6.217, -0.317], [1.538, 6.217, -0.317], [0.0, 0.0, 0.314], [3.077, 0.0, 0.314], [1.538, 2.664, 0.314], [0.0, 5.329, 0.314], [4.615, 2.664, 0.314], [3.077, 5.329, 0.314], [1.538, 7.993, 0.314], [4.615, 7.993, 0.314], [0.0, 0.0, 2.206], [3.077, 0.0, 2.206], [1.538, 2.664, 2.206], [0.0, 5.329, 2.206], [4.615, 2.664, 2.206], [3.077, 5.329, 2.206], [1.538, 7.993, 2.206], [4.615, 7.993, 2.206], [3.077, 8.882, 2.831], [6.153, 8.882, 2.831], [4.615, 0.888, 2.831], [3.077, 3.553, 2.831], [1.538, 0.888, 2.831], [6.153, 3.553, 2.831], [4.615, 6.217, 2.831], [1.538, 6.217, 2.831], [3.075, 8.881, 4.727], [6.153, 8.877, 4.729], [4.619, 0.89, 4.729], [3.076, 3.551, 4.731], [1.538, 0.888, 4.73], [6.152, 3.56, 4.732], [4.615, 6.217, 4.732], [1.542, 6.217, 4.732], [4.614, 9.768, 5.331], [1.536, 9.768, 5.335], [6.156, 1.786, 5.338], [4.609, 4.442, 5.346], [3.079, 1.773, 5.339], [1.54, 4.442, 5.346], [6.156, 7.1, 5.343], [3.08, 7.107, 5.342], [4.613, 9.769, 7.233], [1.542, 4.444, 7.253], [1.526, 9.769, 7.244], [0.004, 1.799, 7.249], [3.083, 1.766, 7.25], [3.087, 7.115, 7.255], [0.006, 7.091, 7.258], [4.598, 4.446, 7.262], [6.136, 0.018, 7.827], [1.543, 7.99, 7.84], [3.074, 10.642, 7.849], [4.606, 2.671, 7.854], [4.632, 8.002, 7.857], [1.562, 2.675, 7.864], [-0.003, 5.303, 7.871], [3.061, 5.346, 7.884], [6.115, 0.045, 9.726], [6.141, 5.268, 9.788], [1.597, 2.676, 9.781], [3.062, 10.608, 9.774], [1.545, 7.994, 9.779], [4.667, 8.01, 9.786], [4.598, 2.666, 9.806], [3.041, 5.38, 9.815], [0.031, 1.824, 10.286], [1.468, 9.781, 10.287], [0.027, 7.046, 10.306], [4.553, 4.455, 10.368], [3.096, 1.708, 10.37], [3.118, 7.176, 10.379], [4.63, 9.782, 10.474], [1.543, 4.434, 10.576], [0.704, 9.759, 12.53], [0.308, 2.381, 12.561], [0.388, 6.505, 12.587], [3.943, 4.458, 12.707], [3.379, 7.878, 12.706], [3.384, 1.069, 12.706], [1.528, 4.406, 13.297], [4.767, 9.784, 13.989], [1.21, 0.786, 14.226], [1.233, 8.135, 14.247], [4.708, 6.427, 14.258], [4.695, 2.511, 14.259], [2.414, 2.738, 15.587], [2.434, 6.193, 15.61], [2.56, 9.806, 15.676], [5.595, 4.468, 15.87], [5.537, 8.092, 15.974], [5.534, 0.84, 15.971], [1.708, 4.458, 17.347], [1.776, 7.997, 17.366], [1.741, 0.966, 17.356], [4.271, 6.219, 17.364], [4.268, 9.8, 17.484], [4.256, 2.706, 17.353], [0.467, 6.258, 18.836], [0.462, 9.792, 18.854], [0.428, 2.704, 18.85], [3.528, 4.442, 19.117], [3.562, 7.99, 19.163], [3.521, 0.964, 19.146], [1.217, 4.555, 20.598], [1.34, 8.039, 20.602], [1.14, 0.858, 20.603]]}, "structure_relaxed_in_r2scan": {"lattice_angstrom": [[6.153, 0.0, 0.0], [0.0, 10.658, 0.0], [0.202, -1.435, 35.743]], "species": ["Ti", "Ti", "Ti", "Se", "Se", "Se", "Se", "Se", "Se", "Ti", "Ti", "Ti", "Ti", "C", "C", "C", "C", "C", "C", "C", "C", "Si", "Si", "Si", "Si", "Si", "Si", "Si", "Si", "C", "C", "C", "C", "C", "C", "C", "C", "Si", "Si", "Si", "Si", "Si", "Si", "Si", "Si", "C", "C", "C", "C", "C", "C", "C", "C", "Si", "Si", "Si", "Si", "Si", "Si", "Si", "Si", "C", "C", "C", "C", "C", "C", "C", "C", "Si", "Si", "Si", "Si", "Si", "Si", "Si", "Si", "C", "C", "C", "C", "C", "C", "C", "C", "Si", "Si", "Si", "Si", "Si", "Si", "Si", "Si", "C", "C", "C", "C", "C", "C", "C", "C", "Si", "Si", "Si", "Si", "Si", "Si", "Si", "Si", "C", "C", "C", "C", "C", "C", "C", "C", "Si", "Si", "Si", "Si", "Si", "Si", "Si", "Si", "C", "C", "C", "C", "C", "C", "C", "C", "Si", "Si", "Si", "Si", "Si", "Si", "Si", "Si", "C", "C", "C", "C", "C", "C", "C", "C", "Si", "Si", "Si", "Si", "Si", "Si", "Si", "Si", "Se", "Se", "Se", "Se", "Se", "Se", "Ti", "Ti", "Ti", "Ti", "Ti", "Ti", "Se", "Se", "Se", "Se", "Se", "Se", "Ti", "Ti", "Ti", "Ti", "Ti", "Ti", "Se", "Se", "Se", "Se", "Se", "Se", "Ti", "Ti", "Ti"], "cartesian_positions_angstrom": [[4.632, 0.68, -15.092], [4.597, 7.485, -15.112], [4.638, 4.136, -15.057], [2.288, 4.07, -13.82], [5.263, 9.41, -13.631], [2.242, 0.603, -13.619], [2.361, 7.625, -13.59], [5.374, 5.865, -13.344], [5.364, 2.342, -13.301], [1.355, 2.647, -11.805], [2.928, 5.554, -11.81], [4.343, 7.938, -11.781], [6.069, 0.237, -11.79], [3.033, 3.576, -10.468], [6.104, 8.902, -10.457], [1.496, 0.916, -10.4], [4.54, 6.248, -10.372], [0.046, 3.536, -10.371], [4.658, 0.864, -10.371], [1.564, 6.197, -10.368], [3.103, 8.856, -10.362], [4.621, 4.421, -9.869], [3.104, 1.776, -9.859], [0.01, 7.108, -9.854], [1.544, 9.746, -9.858], [1.52, 4.449, -9.705], [4.595, 9.774, -9.711], [6.119, 1.809, -9.664], [3.023, 7.128, -9.645], [4.612, 4.443, -7.918], [6.146, 7.112, -7.912], [3.077, 1.779, -7.916], [1.53, 9.769, -7.914], [1.543, 4.442, -7.831], [4.615, 9.769, -7.834], [-0.001, 1.779, -7.81], [3.067, 7.109, -7.797], [6.141, 5.338, -7.263], [3.062, 0.006, -7.263], [4.599, 2.678, -7.252], [1.516, 8.005, -7.242], [3.087, 5.321, -7.231], [1.553, 2.663, -7.236], [0.007, 10.651, -7.236], [4.623, 7.993, -7.23], [0.002, 0.002, -5.34], [3.072, 0.006, -5.354], [1.543, 2.664, -5.341], [-0.004, 5.333, -5.354], [4.609, 2.67, -5.35], [3.081, 5.327, -5.337], [1.53, 8.0, -5.342], [4.618, 7.995, -5.336], [4.613, 9.773, -4.726], [1.537, 9.774, -4.722], [6.152, 1.779, -4.727], [4.616, 4.442, -4.721], [3.076, 1.778, -4.722], [1.537, 4.442, -4.727], [6.151, 7.106, -4.721], [3.075, 7.106, -4.726], [4.615, 9.77, -2.831], [1.538, 9.77, -2.831], [6.153, 1.776, -2.831], [4.615, 4.441, -2.831], [3.077, 1.776, -2.831], [1.538, 4.441, -2.831], [6.153, 7.105, -2.831], [3.077, 7.105, -2.831], [3.077, 8.882, -2.204], [6.153, 8.882, -2.204], [4.615, 0.888, -2.204], [3.077, 3.553, -2.204], [1.538, 0.888, -2.204], [6.153, 3.553, -2.204], [4.615, 6.217, -2.204], [1.538, 6.217, -2.204], [3.077, 8.882, -0.317], [6.153, 8.882, -0.317], [4.615, 0.888, -0.317], [3.077, 3.553, -0.317], [1.538, 0.888, -0.317], [6.153, 3.553, -0.317], [4.615, 6.217, -0.317], [1.538, 6.217, -0.317], [0.0, 0.0, 0.314], [3.077, 0.0, 0.314], [1.538, 2.664, 0.314], [0.0, 5.329, 0.314], [4.615, 2.664, 0.314], [3.077, 5.329, 0.314], [1.538, 7.993, 0.314], [4.615, 7.993, 0.314], [0.0, 0.0, 2.206], [3.077, 0.0, 2.206], [1.538, 2.664, 2.206], [0.0, 5.329, 2.206], [4.615, 2.664, 2.206], [3.077, 5.329, 2.206], [1.538, 7.993, 2.206], [4.615, 7.993, 2.206], [3.077, 8.882, 2.831], [6.153, 8.882, 2.831], [4.615, 0.888, 2.831], [3.077, 3.553, 2.831], [1.538, 0.888, 2.831], [6.153, 3.553, 2.831], [4.615, 6.217, 2.831], [1.538, 6.217, 2.831], [3.074, 8.885, 4.724], [6.15, 8.88, 4.725], [4.615, 0.89, 4.724], [3.073, 3.552, 4.723], [1.536, 0.89, 4.725], [6.15, 3.556, 4.724], [4.612, 6.218, 4.726], [1.539, 6.219, 4.726], [4.612, 9.772, 5.347], [1.533, 9.773, 5.346], [6.152, 1.782, 5.348], [4.609, 4.443, 5.347], [3.076, 1.776, 5.346], [1.537, 4.443, 5.346], [6.152, 7.105, 5.35], [3.076, 7.111, 5.348], [4.611, 9.775, 7.239], [1.538, 4.444, 7.237], [1.526, 9.772, 7.244], [-0.001, 1.789, 7.245], [3.078, 1.77, 7.242], [3.081, 7.117, 7.245], [-0.002, 7.102, 7.25], [4.6, 4.449, 7.244], [6.135, 0.013, 7.87], [1.539, 7.995, 7.859], [3.072, 10.648, 7.876], [4.606, 2.673, 7.855], [4.622, 8.01, 7.882], [1.553, 2.676, 7.87], [-0.003, 5.313, 7.87], [3.059, 5.346, 7.88], [6.116, 0.03, 9.769], [6.148, 5.29, 9.768], [1.577, 2.682, 9.771], [3.067, 10.628, 9.782], [1.54, 7.993, 9.777], [4.642, 8.021, 9.791], [4.601, 2.676, 9.774], [3.046, 5.364, 9.786], [0.022, 1.818, 10.3], [1.487, 9.781, 10.32], [0.007, 7.064, 10.309], [4.57, 4.459, 10.346], [3.088, 1.734, 10.359], [3.108, 7.148, 10.373], [4.608, 9.784, 10.585], [1.541, 4.443, 10.569], [0.799, 9.739, 12.601], [0.31, 2.433, 12.57], [0.363, 6.472, 12.578], [3.91, 4.442, 12.666], [3.392, 7.751, 12.719], [3.393, 1.179, 12.703], [1.528, 4.438, 13.323], [4.638, 9.804, 13.42], [1.268, 0.911, 14.252], [1.293, 7.957, 14.273], [4.751, 6.214, 14.301], [4.722, 2.68, 14.293], [2.436, 2.754, 15.623], [2.464, 6.121, 15.636], [2.58, 9.783, 15.604], [5.612, 4.447, 15.99], [5.52, 8.054, 15.912], [5.502, 0.82, 15.878], [1.765, 4.442, 17.42], [1.789, 8.018, 17.323], [1.765, 0.876, 17.325], [4.259, 6.206, 17.415], [4.25, 9.773, 17.45], [4.245, 2.678, 17.391], [0.493, 6.253, 18.876], [0.459, 9.765, 18.818], [0.454, 2.649, 18.841], [3.564, 4.41, 19.152], [3.538, 7.991, 19.167], [3.534, 0.914, 19.142], [1.2, 4.457, 20.604], [1.3, 8.1, 20.652], [1.154, 0.816, 20.612]]}}], "notes_on_the_results": {"notes": ["the search could add or remove atoms at the chemical potentials given, as if from a reservoir, and the interface energy includes what that gained; had the two crystals been their only source, with pure elements left over, the same cells would give 2.15 J/m², or less if those elements reacted in turn"]}, "run_times": ["structure search with the learned potential PET-MAD, 2 runs (187 to 190 atoms): 1,036 to 1,081 s each on 16 vCPUs (AMD EPYC).", "r²SCAN relaxation in our DFT code (190 atoms): 376 s on 16 vCPUs (Intel Xeon).", "r²SCAN single point in our DFT code (190 atoms): 1,295 s on 16 vCPUs (Intel Xeon)."]}